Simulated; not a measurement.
{"formula": "PbZr(BO3)2", "space_group": "R-3c", "property": "band gap", "method": {"name": "HSE06, without phonons or spin–orbit coupling, but for the values that name the coupling", "program": "dft", "known_error": "In our tests on 56 compounds of Tl, Pb or Bi, HSE06 without spin–orbit coupling missed the measured gap by 0.5 eV on average, and was usually too wide."}, "notes": ["HSE06's band edges were sought on its k-mesh, at points where the ground state's bands lie at or near their edges, and where its own levels pointed to a narrower gap. So a place that symmetry doesn't fix is usually taken from those bands, and is only rough.", "The change that spin–orbit coupling makes to the gap is from HSE06 made self-consistent with it.", "In our tests on 16 gaps under 4 eV, HSE06 with the coupling was 0.2 eV narrower than measured on average, and it can be 1 eV narrower in an ionic crystal.", "Coordinates of k are in the reciprocal axes of the conventional cell."], "values": {"band_gap_eV": 5.48, "gap_type": "indirect", "valence_top_at": "near k = (0.12, 0.12, 0)", "conduction_bottom_at": "zone-boundary point k = (0, 0.5, 1)", "least_direct_gap_eV": 5.6, "least_direct_gap_at": "near k = (0.2, 0.2, 0)", "band_gap_with_spin_orbit_eV": 4.85, "least_direct_gap_with_spin_orbit_eV": 5.02}, "structure": {"cell": {"a": 5.066, "c": 33.637}, "sites": [["Pb", "6a", 0, 0, 0.25], ["Zr", "6b", 0, 0, 0], ["B", "12c", 0, 0, 0.1303], ["O", "36f", 0.0375, 0.4296, 0.2965]], "relaxed_in": "r²SCAN", "starting_structure": "a calculated one from the Open Quantum Materials Database"}, "ground_state": {"method": "r²SCAN", "program": "dft", "energy_above_hull_meV_per_atom": 10, "band_gap_eV": 4.55, "band_gap_with_spin_orbit_eV": 3.93, "magnetic_order": "none"}, "run_times": {"this_property": ["HSE06 single point with band energies, 2 runs (20 atoms): 9 s (16 k-points, bands at 2 k-points) and 25 s (25 k-points, bands at 5 k-points) on 16 vCPUs.", "HSE06+SOC single point with band energies (20 atoms, 16 k-points, bands at 2 k-points): 1.8 min on 16 vCPUs (Intel Xeon).", "Together these used 38 vCPU-minutes."]}}